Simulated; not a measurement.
{"formula": "Ag2HgGeTe2Se2", "space_group": "C2", "property": "surface energy and band edges", "of": {"face": "(1 1 0)", "terminations": ["half a plane of Se, with Ag at 0.79 Å beneath it as cut", "half a plane of Se, with Hg at 1.11 Å beneath it as cut"]}, "method": {"name": "r²SCAN+rVV10 on a slab", "program": "dft"}, "notes": ["The cut leaves half of one plane on each side, and a face that ends in a whole plane can have very different values.", "The slab's two sides differ, so its energy and stress are their means, and any pair of numbers is in the order of the terminations.", "The slab is bare and stoichiometric. A learned potential (PET-OMat) chose its cut and starting positions, from which r²SCAN+rVV10 relaxed it, with its middle held.", "The values leave out spin–orbit coupling.", "The remaining notes are on the crystal's structure and ground state.", "The ground state's two gaps alone don't show whether spin–orbit coupling has inverted the bands.", "r²SCAN+rVV10 puts Cu's and Ag's filled d levels too high, so such a compound's gap is typically 0.6 to 1.1 eV too narrow, and can close."], "caution": "Some of these results are doubtful; see the notes after them.", "structure": {"cell": {"a": 13.499, "b": 6.108, "c": 6.079, "beta": 115.28}, "sites": [["Ag", "4c", 0.2451, 0, 0.2891], ["Hg", "2a", 0, 0.4065, 0], ["Ge", "2b", 0, 0.9214, 0.5], ["Te", "4c", 0.1357, 0.1824, 0.8364], ["Se", "4c", 0.1112, 0.7208, 0.3556]], "relaxed_in": "r²SCAN+rVV10", "starting_structure": "a calculated one from the Open Quantum Materials Database", "slab": {"atoms": 64, "thickness_A": 21.8, "surface_cell": {"a": 6.08, "b": 13.65, "gamma": 88.7}}}, "values": {"mean_surface_energy_J_per_m2": null, "ionisation_energy_eV": null, "electron_affinity_eV": null}, "ground_state": {"method": "r²SCAN+rVV10", "program": "dft", "energy_above_hull_meV_per_atom": 32, "magnetic_order": "none"}, "notes_on_the_results": {"notes": ["More than 3.5 Å below the face, neighbouring atoms move 0.8 Å against each other as the slab relaxes, so it may no longer be a piece of this crystal. So its figures are unreliable, and none is given as a value.", "The cut breaks 3.6 Hg–Se (2.80 Å), 2.4 Ag–Se (2.58 to 2.64 Å), 2.4 Ag–Te (2.83 Å) and 1.2 Ge–Se (2.38 Å) bonds per nm², for the two new faces together.", "The remaining notes are on the crystal's structure and ground state.", "The crystal's relaxation moved far from the starting structure."], "on_the_method": {"known_error": "None applies, since it gives no value."}}, "run_times": {"this_property": ["The learned potential PET-OMat, first guess at the structure, which DFT may not use (8 atoms): 9 s on 4 vCPUs (Intel Xeon).", "The learned potential PET-OMat, screening and relaxations of candidate slabs, 3 runs (at most 128 atoms): from 62 s (1 face) to 3.3 min (15 faces) on 16 vCPUs, summing to 5.5 min.", "r²SCAN+rVV10 relaxation in a fixed cell (24 atoms, 16 k-points, cell with vacuum, 7 steps): 4.8 min on 4 vCPUs (Intel Xeon Platinum 8124M).", "r²SCAN+rVV10 relaxation in a fixed cell, 7 runs (cell with vacuum): from 44 s (32 atoms, 16 k-points, 6 steps) to 3.9 min (48 atoms, 8 k-points, 16 steps) on 16 vCPUs (AMD EPYC), summing to 16 min.", "r²SCAN+rVV10 relaxation in a fixed cell (48 atoms, 6 k-points, cell with vacuum, 8 steps): 8 s on one H100 GPU.", "r²SCAN+rVV10 single point, 20 runs: from 17 s (24 atoms, 25 k-points, cell with vacuum) to 6.8 min (64 atoms, 40 k-points, cell with vacuum) on 16 vCPUs (AMD EPYC), summing to 38 min.", "r²SCAN+rVV10 single point, 6 runs: from 28 s (8 atoms, 150 k-points) to 5.2 min (48 atoms, 12 k-points, cell with vacuum) on 4 vCPUs, summing to 13 min.", "r²SCAN+rVV10 single point with band energies, 4 runs (cell with vacuum): from 55 s (32 atoms, 25 k-points, bands at 16 k-points) to 4.1 min (64 atoms, 12 k-points, bands at 17 k-points) on 16 vCPUs (AMD EPYC), summing to 12 min.", "r²SCAN+rVV10 single point with band energies (8 atoms, 75 k-points, bands at 1 k-point): 14 s on 4 vCPUs (AMD EPYC).", "HSE06 single point with band energies, 2 runs (8 atoms, 75 k-points): 35 s (bands at 3 k-points) and 54 s (bands at 5 k-points) on 16 vCPUs.", "HSE06 single point (8 atoms, 75 k-points): 2.5 min on 16 vCPUs (Intel Xeon Platinum 8259CL).", "HSE06 single point, 3 runs (cell with vacuum): from 84 s (24 atoms, 9 k-points) to 7.7 min (48 atoms, 6 k-points) on 16 vCPUs (AMD EPYC), summing to 15 min.", "Together these used 25 vCPU-hours and 8 s of an H100.", "These runs were for 5 cuts of its faces together."]}}